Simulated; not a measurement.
{"material": "amorphous SiO₂/largely crystalline HfO₂ with an oxide layer of 50% Na and 50% Tc, at 10.9×10¹⁴ cations/cm²", "family": "thinner and thicker dipole layers between amorphous silica and largely crystalline hafnia", "design": {"dopant": "Na", "codopant": "Tc", "share": 50, "cations": 12}, "added_cations_1e14_per_cm2": {"Na": 5.44, "Tc": 5.44}, "method": "Learned potentials made this structure. NEP89 quenched the two films, and PET-MAD relaxed them, and then, with every mass set to 25 u, melted the middle of the stack at 5000 K, held it at 3200 K for 4.5 ps, cooled it to 1400 K in 9 ps and then to 100 K, and relaxed it. r²SCAN at 500 eV (PAW, Γ point, dipole correction) then relaxed it for up to 12 steps, towards 0.12 eV/Å. Atoms tagged 0 stayed where the potentials put them, and those tagged 2 moved as one body. The undoped stacks' and crystalline oxides' values were calculated beforehand in the DFT code, with the same PAW files. A threshold shift is the vacuum step of a blank, which is the same stack with a layer of HfO₂, less this stack's. In trials with Tc alone, at eight cations a cell, no chain of bonds joined the silica to the hafnia in 8 of 11 cells. The shift of such a cell is that of two separate faces with the oxide between them, and not of a bonded gate stack. The blank's layer has as many cations as this one. What HSE06 adds to the blank is taken from a blank with eight. No cell was tested for whether bonds still join the silica to the hafnia.", "check_against_measurements": "At this dose the method failed its check. With La, Al and Y, mean shifts from the blank were 0.37 V off, where predicting no shift gives 0.29, though the three came out in the measured order. From the stack with no layer, which wasn't the check's zero, they were 0.20 V off. The measured values were interpolated or scaled from other doses, and the other elements and quantities are unchecked at this one. No measured shift was compared for Na. No measured shift was compared for Tc.", "limits": "There is no silicon channel, gate metal or fixed charge, and the layer was put at the interface by hand. The potentials have no explicit long-range electrostatics. PET-MAD's energies favour large dipoles more than r²SCAN's do, so it probably exaggerates differences between layers. The slab's free faces can set its gap. The melt's height is fixed by an assumed volume for each oxide, which the added thickness mostly repeats.", "note": "This is one small glass. Its step scatters from glass to glass by 0.6 to 1.2 V, depending on the layer, so only the mean of many is a prediction. A state's shares are as the DFT code divides it among the atoms, and another division would give other shares.", "zero_of_the_shifts": "The blank only adds HfO₂ to HfO₂, which should shift nothing, yet its vacuum step lies 0.41 ± 0.05 V from that of the stack with no layer, for an unknown cause. So the zero of these shifts is unsure by about that much, and those from the blank were mostly more negative than the measured ones.", "r2SCAN": {"vacuum_step_hafnia_less_silica_eV": 1.089, "slab_gap_eV": 0.928, "highest_filled_state_shares": {"Si": 0.0, "O": 0.94, "Hf": 0.05, "Tc": 0.0, "Na": 0.01}, "lowest_empty_state_shares": {"Si": 0.01, "O": 0.51, "Hf": 0.0, "Tc": 0.48, "Na": 0.0}, "threshold_shift_V": -3.018, "largest_force_left_eV_per_angstrom": 0.114, "dopants": {"Na": {"effective_coordination_number": 4.76, "oxygen_bond_angstrom": 2.402, "share_of_its_oxygens_on_Si": 0.24, "share_of_its_oxygens_on_Hf": 0.41}, "Tc": {"effective_coordination_number": 3.87, "oxygen_bond_angstrom": 1.714, "share_of_its_oxygens_on_Si": 0.08, "share_of_its_oxygens_on_Hf": 0.25}}, "Si_O_Si_bridges": 46, "oxygens_on_one_Si": 4, "O_O_bonds": 0}, "structure_from_the_learned_potentials": {"cell_angstrom": [10.5, 10.5, 32.0], "elements": "Si Si O O Si O O Si O Si Si Si O O O O Si Si O O O O Si O O O O O Si O Si O O O O O Si O Si O Si O O O O O O O O O Si O Si Si Si Si O Si O O O O O Si Si O O O O O O Si O Hf O Hf O O O O O O O O O Hf O Hf Hf O O O O O O Hf Hf O Hf Hf O O O O O O Hf Hf O Hf Hf Hf O O Hf O Hf O O Hf O Hf O O Hf Hf O Hf O O O O O O Hf O O O O Hf O Hf O O Tc O Tc Na O O O O Tc O O O O O Na Tc Na Na O O O Na O Tc O O Tc O O Na O O O O O O", "tags": "011000010001101000101101010110100101011010111000000101110001111011010101222121111121211212211212111121122221112122212222222212112221112211221111111111111111111111111111111111111111", "positions_angstrom": [[4.136, 7.156, 6.261], [6.018, 10.152, 13.646], [7.799, 3.67, 11.276], [8.192, 3.64, 8.579], [0.783, 10.255, 5.913], [3.46, 0.611, 8.945], [5.888, 6.121, 8.48], [3.832, 6.572, 11.491], [10.328, 5.417, 7.858], [1.398, 2.364, 6.407], [1.23, 7.497, 5.832], [6.642, 7.225, 12.434], [6.208, 0.834, 12.381], [1.045, 3.868, 5.983], [2.717, 2.812, 10.087], [9.166, 0.664, 8.778], [3.33, 0.616, 7.338], [4.938, 7.411, 8.876], [5.096, 6.711, 12.489], [4.761, 0.127, 6.798], [4.124, 2.144, 13.201], [7.461, 5.911, 12.969], [5.347, 4.935, 7.458], [3.111, 0.474, 11.489], [4.253, 4.158, 8.367], [6.635, 8.702, 13.122], [7.31, 9.97, 7.014], [1.151, 6.361, 9.916], [8.928, 7.105, 10.55], [4.71, 5.647, 6.142], [8.8, 3.949, 10.037], [0.608, 2.029, 7.788], [0.932, 1.259, 5.278], [1.008, 0.78, 10.015], [3.703, 7.352, 7.82], [3.842, 5.1, 10.82], [5.804, 9.42, 7.082], [5.177, 2.841, 10.817], [7.699, 4.292, 12.786], [8.168, 1.87, 6.633], [10.403, 1.626, 9.188], [9.794, 10.191, 6.509], [10.024, 0.837, 12.489], [4.358, 10.001, 13.546], [2.376, 6.94, 12.068], [0.265, 6.257, 5.389], [1.03, 7.616, 7.462], [5.348, 8.243, 6.014], [2.071, 10.156, 6.931], [5.714, 8.797, 8.586], [7.937, 3.423, 7.006], [10.044, 2.913, 10.095], [8.584, 0.428, 7.256], [2.543, 1.204, 10.158], [4.044, 3.747, 9.978], [0.885, 6.39, 11.567], [6.418, 3.913, 6.829], [10.377, 4.962, 6.296], [2.784, 7.264, 5.404], [4.314, 7.637, 10.333], [10.08, 7.431, 11.656], [9.02, 5.519, 10.233], [6.372, 3.43, 13.259], [0.256, 6.779, 8.627], [3.38, 0.696, 13.087], [7.409, 7.533, 10.987], [2.973, 2.084, 6.708], [9.469, 7.692, 9.121], [0.846, 8.879, 5.062], [0.462, 5.059, 12.326], [8.918, 4.305, 6.051], [5.531, 2.359, 12.369], [3.635, 0.361, 26.874], [10.255, 7.358, 25.41], [6.121, 2.109, 25.11], [6.082, 0.178, 21.654], [6.119, 5.608, 25.118], [2.25, 7.536, 22.523], [5.656, 3.574, 19.44], [2.152, 10.473, 19.702], [7.521, 0.256, 23.098], [4.251, 5.667, 18.237], [0.87, 9.107, 25.118], [10.033, 3.803, 23.246], [0.867, 5.609, 25.124], [8.622, 5.655, 22.79], [4.671, 4.073, 23.03], [2.342, 2.109, 26.502], [3.509, 9.086, 22.841], [8.883, 3.857, 26.879], [8.844, 2.114, 24.915], [1.767, 2.26, 21.149], [10.416, 9.149, 21.364], [3.597, 2.116, 24.918], [7.446, 3.959, 23.029], [10.254, 3.858, 25.407], [4.122, 7.467, 19.752], [7.298, 5.465, 20.988], [0.467, 3.764, 21.403], [8.424, 2.11, 22.873], [6.12, 9.108, 25.115], [9.917, 5.533, 21.26], [6.762, 2.099, 21.492], [3.595, 9.106, 24.922], [3.633, 3.858, 26.877], [8.841, 5.608, 24.922], [2.341, 5.607, 26.507], [0.652, 7.186, 21.217], [2.167, 0.002, 22.604], [0.665, 0.56, 21.495], [2.341, 9.107, 26.506], [8.83, 9.127, 22.754], [8.884, 0.361, 26.869], [8.882, 7.358, 26.88], [7.59, 9.107, 26.503], [4.707, 7.387, 23.357], [10.258, 0.359, 25.402], [6.442, 3.857, 26.928], [3.592, 5.608, 24.92], [7.592, 2.109, 26.499], [3.632, 7.358, 26.875], [5.008, 0.359, 25.404], [6.444, 0.36, 26.928], [1.192, 3.857, 26.934], [3.516, 5.823, 22.764], [7.59, 5.607, 26.505], [4.428, 1.439, 20.8], [6.022, 4.051, 21.519], [1.195, 0.359, 26.928], [1.192, 7.36, 26.938], [6.442, 7.359, 26.931], [1.88, 5.082, 21.865], [9.651, 2.078, 21.319], [10.026, 0.433, 23.249], [5.004, 3.858, 25.403], [8.844, 9.104, 24.92], [7.532, 9.433, 20.967], [10.04, 7.319, 23.251], [0.87, 2.11, 25.115], [5.005, 7.356, 25.404], [6.038, 7.717, 19.076], [7.548, 7.437, 20.322], [7.673, 7.438, 22.462], [0.041, 3.624, 19.217], [0.239, 0.216, 13.875], [1.77, 6.3, 16.954], [3.443, 1.094, 19.395], [0.166, 8.974, 18.655], [8.594, 2.334, 17.573], [10.317, 0.783, 19.104], [9.366, 7.494, 19.723], [9.799, 0.717, 15.193], [2.457, 7.79, 16.565], [1.255, 9.023, 16.609], [4.533, 9.07, 21.02], [2.053, 7.442, 19.827], [3.147, 7.708, 15.026], [8.957, 3.876, 13.677], [5.835, 9.273, 17.086], [10.173, 2.255, 18.208], [3.314, 2.035, 22.782], [2.797, 2.808, 15.967], [3.741, 8.232, 17.715], [4.884, 0.154, 23.24], [1.578, 4.041, 14.521], [5.348, 10.06, 10.499], [6.89, 5.218, 17.533], [5.446, 4.469, 17.949], [4.538, 5.89, 20.991], [0.213, 6.481, 14.538], [0.058, 4.814, 14.401], [9.887, 4.429, 15.915], [4.971, 3.44, 16.664], [7.761, 2.035, 15.359], [6.534, 0.101, 15.047], [2.925, 2.483, 18.568], [4.521, 0.339, 18.314], [2.033, 0.792, 13.985], [0.211, 9.054, 13.772], [0.775, 2.172, 16.918]]}, "structure_after_r2SCAN": {"cell_angstrom": [10.5, 10.5, 32.0], "elements": "Si Si O O Si O O Si O Si Si Si O O O O Si Si O O O O Si O O O O O Si O Si O O O O O Si O Si O Si O O O O O O O O O Si O Si Si Si Si O Si O O O O O Si Si O O O O O O Si O Hf O Hf O O O O O O O O O Hf O Hf Hf O O O O O O Hf Hf O Hf Hf O O O O O O Hf Hf O Hf Hf Hf O O Hf O Hf O O Hf O Hf O O Hf Hf O Hf O O O O O O Hf O O O O Hf O Hf O O Tc O Tc Na O O O O Tc O O O O O Na Tc Na Na O O O Na O Tc O O Tc O O Na O O O O O O", "tags": "011000010001101000101101010110100101011010111000000101110001111011010101222121111121211212211212111121122221112122212222222212112221112211221111111111111111111111111111111111111111", "positions_angstrom": [[4.136, 7.156, 6.261], [6.101, 10.198, 13.594], [7.848, 3.697, 11.28], [8.192, 3.64, 8.579], [0.783, 10.255, 5.913], [3.46, 0.611, 8.945], [5.888, 6.121, 8.48], [3.85, 6.563, 11.491], [10.328, 5.417, 7.858], [1.398, 2.364, 6.407], [1.23, 7.497, 5.832], [6.67, 7.219, 12.415], [6.251, 0.866, 12.318], [1.045, 3.868, 5.983], [2.738, 2.805, 10.098], [9.166, 0.664, 8.778], [3.33, 0.616, 7.338], [4.938, 7.411, 8.876], [5.139, 6.668, 12.452], [4.761, 0.127, 6.798], [4.147, 2.184, 13.131], [7.507, 5.928, 12.965], [5.347, 4.935, 7.458], [3.168, 0.457, 11.471], [4.253, 4.158, 8.367], [6.628, 8.718, 13.042], [7.31, 9.97, 7.014], [1.188, 6.384, 9.885], [8.948, 7.107, 10.539], [4.71, 5.647, 6.142], [8.826, 3.958, 10.031], [0.608, 2.029, 7.788], [0.932, 1.259, 5.278], [1.022, 0.775, 10.017], [3.703, 7.352, 7.82], [3.83, 5.109, 10.794], [5.804, 9.42, 7.082], [5.225, 2.884, 10.784], [7.758, 4.303, 12.804], [8.168, 1.87, 6.633], [10.414, 1.616, 9.193], [9.794, 10.191, 6.509], [9.971, 0.861, 12.485], [4.44, 10.086, 13.568], [2.395, 6.936, 12.056], [0.265, 6.257, 5.389], [1.03, 7.616, 7.462], [5.348, 8.243, 6.014], [2.071, 10.156, 6.931], [5.714, 8.797, 8.586], [7.937, 3.423, 7.006], [10.066, 2.918, 10.074], [8.584, 0.428, 7.256], [2.56, 1.198, 10.17], [4.058, 3.748, 9.979], [0.916, 6.386, 11.534], [6.418, 3.913, 6.829], [10.377, 4.962, 6.296], [2.784, 7.264, 5.404], [4.324, 7.64, 10.333], [10.108, 7.42, 11.639], [9.049, 5.531, 10.182], [6.414, 3.448, 13.236], [0.256, 6.779, 8.627], [3.422, 0.729, 13.077], [7.427, 7.516, 10.959], [2.973, 2.084, 6.708], [9.484, 7.707, 9.112], [0.846, 8.879, 5.062], [0.485, 5.014, 12.203], [8.918, 4.305, 6.051], [5.572, 2.386, 12.338], [4.433, 0.51, 26.58], [11.053, 7.508, 25.117], [6.919, 2.258, 24.817], [6.857, 0.332, 21.354], [6.916, 5.757, 24.824], [3.073, 7.668, 22.114], [6.486, 3.725, 19.164], [2.809, 10.634, 19.384], [8.302, 0.393, 22.79], [4.95, 5.699, 17.966], [1.667, 9.256, 24.824], [10.83, 3.947, 22.952], [1.665, 5.759, 24.83], [9.435, 5.802, 22.494], [5.478, 4.219, 22.751], [3.14, 2.259, 26.209], [4.301, 9.222, 22.561], [9.681, 4.007, 26.585], [9.642, 2.263, 24.621], [2.557, 2.369, 20.792], [11.19, 9.306, 21.038], [4.395, 2.265, 24.625], [8.249, 4.111, 22.748], [11.052, 4.008, 25.114], [4.844, 7.582, 19.517], [8.101, 5.615, 20.71], [1.265, 3.894, 21.126], [9.202, 2.249, 22.6], [6.917, 9.257, 24.821], [10.738, 5.653, 20.96], [7.531, 2.249, 21.209], [4.393, 9.256, 24.628], [4.431, 4.007, 26.583], [9.639, 5.757, 24.628], [3.139, 5.757, 26.213], [1.4, 7.341, 20.895], [2.954, 0.14, 22.328], [1.454, 0.695, 21.243], [3.138, 9.256, 26.212], [9.604, 9.271, 22.458], [9.681, 0.51, 26.575], [9.68, 7.508, 26.587], [8.388, 9.256, 26.209], [5.494, 7.536, 23.056], [11.056, 0.508, 25.108], [7.24, 4.006, 26.634], [4.39, 5.757, 24.627], [8.39, 2.259, 26.205], [4.43, 7.507, 26.582], [5.805, 0.508, 25.11], [7.242, 0.51, 26.634], [1.99, 4.006, 26.64], [4.307, 5.953, 22.497], [8.388, 5.756, 26.212], [5.167, 1.55, 20.438], [6.833, 4.202, 21.267], [1.992, 0.509, 26.635], [1.99, 7.51, 26.644], [7.24, 7.508, 26.637], [2.713, 5.133, 21.627], [10.44, 2.211, 21.057], [10.806, 0.564, 22.964], [5.802, 4.007, 25.109], [9.642, 9.254, 24.626], [8.283, 9.568, 20.665], [10.843, 7.472, 22.932], [1.668, 2.26, 24.821], [5.802, 7.506, 25.111], [6.72, 7.819, 18.77], [8.262, 7.58, 20.043], [8.458, 7.583, 22.187], [0.687, 3.751, 18.957], [0.204, 0.268, 13.875], [2.514, 6.113, 16.713], [4.1, 1.261, 19.085], [0.844, 9.169, 18.486], [9.04, 2.522, 17.499], [10.89, 0.925, 18.791], [10.076, 7.62, 19.47], [9.879, 0.889, 15.208], [3.051, 7.69, 16.353], [1.76, 8.815, 16.431], [5.276, 9.206, 20.71], [2.758, 7.544, 19.447], [3.651, 7.663, 14.778], [9.038, 3.926, 13.674], [6.433, 9.3, 16.922], [10.681, 2.417, 17.967], [4.104, 2.182, 22.479], [3.073, 3.855, 16.329], [4.373, 8.233, 17.389], [5.667, 0.3, 22.926], [1.691, 3.956, 14.338], [5.265, 9.97, 10.595], [7.612, 5.432, 17.235], [6.228, 4.593, 17.677], [5.325, 6.027, 20.704], [0.548, 6.478, 14.378], [0.228, 4.829, 14.302], [10.103, 4.541, 15.844], [5.79, 3.521, 16.402], [7.706, 2.121, 15.551], [6.753, 0.121, 14.939], [3.606, 2.679, 18.279], [5.118, 0.478, 17.969], [2.014, 0.718, 13.872], [0.03, 9.112, 13.881], [1.202, 2.382, 16.607]]}, "run_times": ["melt and quench of 2 cells with the learned potential PET-MAD, 64 runs (180 atoms): 3,535 to 6,091 s each on 4 vCPUs (AMD EPYC).", "r²SCAN relaxation, 128 runs (180 atoms): 208 to 1,401 s each on 16 vCPUs (AMD EPYC, Intel Xeon).", "HSE06 single point (180 atoms): 2,008 s on 16 vCPUs (AMD EPYC)."]}